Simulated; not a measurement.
{"formula": "TlNbF6", "space_group": "R-3", "property": "orbital make-up of the electronic states", "method": {"name": "r²SCAN, with Löwdin's projections of the states", "program": "our DFT code", "known_error": "In our tests on 61 crystals, our DFT code and VASP agreed within 0.05 eV on a centre and 1 point on a share nine times in ten, but another choice of orbitals often changes a share by 10 to 60% of itself, and typically moves a centre by 0.1 eV, or by 0.3 for an early metal's d and 0.7 for a metal's p."}, "notes": ["Our DFT code projects the states on free atoms' orbitals, made orthogonal by Löwdin's method, and our own script averages over energy, so counts and shares are approximate.", "A shell's centre is the mean energy of the middle 80% of its filled states, over all its element's atoms, and its marks are the means around their 10% and 90% points. Its count includes its share of the bonds, so a formally empty shell has one too.", "What a shell has below the lowest energy that is counted, as in the 2s bands of N, O and F, is left out, so its count can be short.", "Energies are from the valence-band top, and states are counted down to −12 eV, or −17 for Tl 6s. A shell may have gaps between its marks, so its centre is a mean and needn't be a level. Weight in a distant band can pull a mark far out, and the centre too.", "The shares of the highest filled and the lowest empty state are means over any states that are degenerate with them. Those within 0.3 eV can differ, since a flatter band nearby can outweigh that state.", "The rest of the states lies in shells that aren't named, such as most elements' outer s, or in no orbital, as between the atoms. Most metals' empty p shells aren't projected on, so their neighbours' counts and shares take in part of that weight.", "These states are calculated without spin–orbit coupling, which would split Tl 6p.", "The remaining notes are on the crystal's structure and ground state.", "The gap of a halide in r²SCAN is typically 25 to 35% too narrow, by our tests."], "caution": "The crystal's structure or ground state is in some doubt; see the notes after the results.", "structure": {"cell": {"a": 5.557, "c": 17.285}, "sites": [["Tl", "3a", 0, 0, 0], ["Nb", "3b", 0, 0, 0.5], ["F", "18f", -0.039, 0.2572, 0.5643]], "relaxed_in": "r²SCAN", "starting_structure": "a calculated one, made by putting other elements into a structure from the Materials Project or the Crystallography Open Database and relaxing it with the learned potential PET-OMat"}, "values": {"filled_shells": {"Tl 6s": {"electrons_per_atom": 2.0, "centre_eV": -0.94, "lower_mark_eV": -3.9, "upper_mark_eV": -0.1}, "Tl 6p": {"electrons_per_atom": 0.3, "centre_eV": -3.19, "lower_mark_eV": -4.8, "upper_mark_eV": -2.2}, "Nb 4d": {"electrons_per_atom": 2.2, "centre_eV": -4.25, "lower_mark_eV": -4.9, "upper_mark_eV": -3.8}, "F 2p": {"electrons_per_atom": 5.5, "centre_eV": -2.73, "lower_mark_eV": -4.4, "upper_mark_eV": -1.8}}, "shares_within_0.3_eV_of_the_valence_band_top_percent": {"Tl 6s": 67, "F 2p": 29, "Nb 4d": 1, "the rest": 2}, "shares_within_0.3_eV_of_the_conduction_band_bottom_percent": {"Nb 4d": 70, "F 2p": 23, "Tl 6p": 2, "the rest": 5}, "shares_of_the_highest_filled_state_percent": {"Tl 6s": 67, "F 2p": 32, "the rest": 1}, "shares_of_the_lowest_empty_state_percent": {"Nb 4d": 69, "F 2p": 20, "Tl 6p": 7, "the rest": 5}}, "ground_state": {"method": "r²SCAN", "program": "our DFT code", "energy_above_hull_meV_per_atom": 27, "magnetic_order": "none"}, "notes_on_the_results": {"notes": ["The remaining notes are on the crystal's structure and ground state.", "The crystal's relaxation moved far from the starting structure.", "The crystal lies 27 meV per atom above another structure of this formula, one from our own calculations in space group R-3 too but with its atoms arranged differently."]}, "run_times": {"this_property": ["Our DFT code, r²SCAN single point with density of states (8 atoms, 6×6×6 k-mesh, 12×12×12 k-mesh for the density of states): 11 s on 16 vCPUs (Intel Xeon)."]}}